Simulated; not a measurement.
{"formula": "BaZnSe2", "space_group": "Pnma", "property": "effective masses", "method": {"name": "r²SCAN+rVV10 without spin–orbit coupling or phonons, as the bare bands' conductivity masses, averaged over each edge's carriers at 300 K", "program": "The DFT code and BoltzTraP2 26.3.1", "known_error": "In our tests against HSE06 with spin–orbit coupling, r²SCAN's mean masses were 8% off for the electrons of 12 semiconductors and 13% off for the holes of nine, which were mostly too light."}, "notes": ["A carrier's mass is the harmonic mean over directions.", "The distance to the next band is the least at one k-point, among the states within 0.1 eV of the edge.", "The remaining notes are on the crystal's structure and ground state.", "The gap in r²SCAN+rVV10 is typically 20 to 30% too narrow, by our tests."], "values": {"electron_mass_mₑ": 0.48, "electron_masses_by_direction_mₑ": {"along b": 0.21, "along c": 1.1, "along a": 1.5}, "electron_density_of_states_mass_mₑ": 0.69, "effective_density_of_conduction_states_at_300_K_per_cm3": 1.4e+19, "conduction_bottom_at": "Γ", "distance_to_the_next_conduction_band_eV": 0.1, "hole_mass_mₑ": 2.3, "hole_masses_by_direction_mₑ": {"along a": 1.1, "along c": 3.9, "along b": 8.1}, "hole_density_of_states_mass_mₑ": 4.7, "effective_density_of_valence_states_at_300_K_per_cm3": 2.5e+20, "valence_top_at": "Γ", "distance_to_the_next_valence_band_eV": 0.0}, "structure": {"cell": {"a": 7.191, "b": 4.206, "c": 15.316}, "sites": [["Ba", "4c", 0.0472, 0.25, 0.1557], ["Zn", "4c", 0.3903, 0.25, 0.9366], ["Se", "4c", 0.2246, 0.25, 0.5193], ["Se", "4c", 0.272, 0.25, 0.7935]], "relaxed_in": "r²SCAN+rVV10", "starting_structure": "a calculated one from the Alexandria database"}, "ground_state": {"method": "r²SCAN+rVV10", "program": "dft", "energy_above_hull_meV_per_atom": 67, "magnetic_order": "none"}, "run_times": {"this_property": ["r²SCAN+rVV10 single point with band energies, 6 runs (16 atoms, 24 k-points): from 12 s (bands at 32 k-points) to 40 s (bands at 320 k-points) on 16 vCPUs, summing to 2.7 min.", "BoltzTraP2, band interpolation and Boltzmann transport (16 atoms, 10 bands, 649 irreducible k-points): 13 s on 4 vCPUs (AMD EPYC).", "Together these used 44 vCPU-minutes."]}}